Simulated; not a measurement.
{"fragment": "N(CH3)2", "formula": "C2H6N", "covered_by": "O*, 12 in the cell, or 10.7 a nm²", "face": "Mo(110)", "about": "Part of a network of reactions for the thermal atomic layer deposition of Mo on itself. The slab was cut from the crystal at rev-vdW-DF2's lattice (a = 3.149 Å), and is 6.7 Å thick, with its lowest 50% of atoms held. In rev-vdW-DF2's tests of this slab with Cl, CO and an adatom, a finer k-mesh than the energies' moved an energy of adsorption by up to 0.03 eV (1.5%), a wider cell (where the site was the same) by 0.02 eV (0.8%), and more held layers by 0.02 eV (0.9%), where the percentages are of those energies' mean size. ", "method": "Plane-wave PAW DFT in our DFT code. rev-vdW-DF2 made the structures and vibrations, from starts that learned potentials proposed, and r²SCAN+rVV10, optB88-vdW and RPBE are single points on those structures. optB88-vdW is close kin to rev-vdW-DF2, so their agreement shows little. RPBE has no dispersion, so it binds large fragments too weakly, to the slab and to each other. A star marks what is adsorbed. Energies are electronic, with no zero-point energy unless they say so. PET-MAD ran with D3 dispersion. The slab is Mo64, with its lowest 32 atoms held, in a cell of 1.12 nm² by 22.5 Å, with a dipole correction. Its k-mesh is 2×2 shifted for structures and 3×3 for energies, which are extrapolated from a Gaussian smearing of 0.2 eV. Each energy had a search for lower electronic states. rev-vdW-DF2's also tested for a magnet, and the other methods have spin only where it found one. In a bond or a structure the slab's atoms are marked (s) and the layer's (l), and z is from the slab's highest atom under the layer alone. Atoms count as bonded within 1.22 times the sum of their covalent radii plus 0.1 Å, and hollows of different stacking aren't told apart. Wavenumbers are with the slab held still, so by the reduced mass the stretch of a bond to one of its atoms is too low, by up to about half where that atom is much the lighter. The layer is held still too, so the stretch of a heavy atom's bond to one of its light atoms can be several times too low. The layer's copies are spectators, and whatever the equation names is added to them. Every structure has that same count, which stay whole on the slab but are arranged anew, and its energy is taken against the layer alone, as its own search arranged it, which needn't be the lowest way. What is added can squeeze the spectators into the rest of a small cell, which can cost more than on a wide face at this coverage. Only a metal atom that is added, bare or in a complex, may bond to spectators, and not if one of its ligands is their like. Any other bond to one counts as another species, and so as another step. Whether such a layer would form, or last at a process's temperature, isn't tested here.", "the_layer_alone_in_rev-vdW-DF2": {"copies_by_their_bonds": {"O to 3 Mo": 11, "O to 4 Mo": 1}}, "known_errors": ["Against 9 binding energies of H, O and small molecules on Ru, Rh and Ir, derived from measurements, the mean absolute error was 0.33 eV (29% of the mean size) in rev-vdW-DF2, 0.49 (43%) in r²SCAN+rVV10, 0.33 (29%) in optB88-vdW and 0.29 (25%) in RPBE. In rev-vdW-DF2, all of them were too strong. RPBE's error is mostly that of NH₃ and two alkanes, which it binds too weakly or not at all. In rev-vdW-DF2, 7 differences between them of over 0.2 eV (0.61 on average) were 25% off, and 100% had the right sign. So rev-vdW-DF2 missed our pass mark (0.2 eV and 25%, with differences under 50% off and 85% right in sign). Trends between faces are barely tested. No measured case had a halogen, a precursor or a large ligand, or was on Mo or a compound.", "That check is of clean faces. Among spectators only two values were checked, water's binding among O on Ru and CO's barrier to burning among O on Rh (with 0.44 of a layer, against the measured 0.5), and the mean absolute error was 0.18 eV (20% of the mean size) in rev-vdW-DF2, 0.33 (37%) in r²SCAN+rVV10, 0.18 (21%) in optB88-vdW and 0.27 (30%) in RPBE. These are too few for a pass.", "A lower arrangement may exist. A fragment that is no step's reactant has seldom had such a start.", "Of 161 random states and tops on covered faces, a search twice as long from another seed found one lower by over 0.1 eV for 29 (18%), by 1.12 eV at most, and only a higher one for 25. It found one for 1 of the 2 that had none.", "In 14 random cases with no spin in the narrower cells, VASP's r²SCAN+rVV10 gave the saddles' heights over their two ends within 0.008 eV of this program's on average (1.0% of their mean size), and 0.04 eV at worst."], "search": "The learned potential PET-MAD relaxed 56 starts, and then 48 changes to the lowest. Some were set aside, as it broke up (3 starts); it bonded to a spectator (1 start). Another learned potential relaxed the lowest again. DFT relaxed 4 of the proposed structures.", "reaction": "2 CH4(g) + NH3(g) → N(CH3)2* + 2.5 H2(g)", "its_energy_eV": {"covered": {"rev-vdW-DF2": 0.62, "r²SCAN+rVV10": 0.73, "optB88-vdW": 0.57, "RPBE": 2.11, "range": "1.54 eV, 153% of their mean size (0.16 eV without RPBE)", "signs": "agree"}, "clean": {"rev-vdW-DF2": 0.54, "r²SCAN+rVV10": 0.66, "optB88-vdW": 0.49, "RPBE": 1.81}}, "rise_from_the_clean_face_eV": {"rev-vdW-DF2": 0.08, "r²SCAN+rVV10": 0.07, "optB88-vdW": 0.09, "RPBE": 0.29, "range": "0.22 eV, 166% of their mean size (0.02 eV without RPBE)", "signs": "agree"}, "in_rev-vdW-DF2": {"bonded": "H to 1 Mo; N to 2 Mo", "bonded_on_the_clean_face": "N to 2 Mo", "bonds_to_the_slab_Å": {"H3–Mo(s)": [2.14], "N5–Mo(s)": [2.12, 2.22]}, "own_bonds_Å": {"C1–H2": 1.1, "C1–H3": 1.12, "C1–H4": 1.1, "C1–N5": 1.46, "N5–C6": 1.48, "C6–H7": 1.1, "C6–H8": 1.1, "C6–H9": 1.1}, "bader_charge_e": -0.33, "bader_charges_e": {"C1": 0.31, "H2": 0.06, "H3": -0.08, "H4": 0.05, "N5": -1.06, "C6": 0.29, "H7": 0.02, "H8": 0.03, "H9": 0.04}, "work_function_eV": {"the_layer_alone": 5.94, "with_it": 5.33}, "wavenumbers_cm-1": "116 143 167 204 250 291 334 464 522 885 994 1041 1067 1103 1171 1337 1376 1402 1416 1427 1449 2661 2913 2929 2979 2987 3012", "to_the_nearest_spectators_Å": ["N5–O(l) 2.78", "C6–O(l) 2.81", "N5–O(l) 2.89"], "structure_Å": "C1 0.00 0.00 2.42; H2 0.87 -0.01 3.10; H3 0.18 -0.90 1.77; H4 -0.93 -0.18 2.99; N5 -0.07 1.27 1.69; C6 -0.28 2.31 2.73; H7 -0.37 3.31 2.29; H8 -1.21 2.09 3.28; H9 0.57 2.32 3.42; Mo(s) -0.41 -1.13 -0.28; Mo(s) -1.31 1.50 -0.01; Mo(s) 1.31 1.60 -0.01; O(l) -2.63 0.39 1.08; O(l) 1.79 3.27 1.09; O(l) 2.68 0.62 1.09"}, "run_times": ["a search for a fragment's layers with the learned potential PET-MAD (89 atoms): 1,288 s on 16 vCPUs (AMD EPYC).", "anneals by molecular dynamics, and relaxations with a learned potential, and not DFT (76 atoms): 125 s on one shared H100.", "relaxations with a learned potential, and not DFT, 2 runs (76 to 85 atoms): 2 s each on one shared H100.", "rev-vdW-DF2 relaxation of a slab in our DFT code, 9 runs (76 to 85 atoms): 40 to 353 s each on 16 vCPUs (AMD EPYC, Intel Xeon).", "rev-vdW-DF2 single point on a slab in our DFT code, with a search for lower electronic states, 3 runs (76 to 85 atoms): 17 to 460 s each on 16 vCPUs (AMD EPYC).", "a search for a fragment's poses with the learned potential PET-MAD (73 atoms): 129 s on 16 vCPUs (AMD EPYC).", "a search for a fragment's poses among spectators with the learned potential PET-MAD (85 atoms): 241 s on 16 vCPUs (AMD EPYC).", "r²SCAN+rVV10 single point on a slab in our DFT code, with a search for lower electronic states, 2 runs (76 to 85 atoms): 117 to 448 s each on 16 vCPUs (AMD EPYC, Intel Xeon).", "optB88-vdW single point on a slab in our DFT code, with a search for lower electronic states, 2 runs (76 to 85 atoms): 35 to 69 s each on 16 vCPUs (AMD EPYC).", "RPBE single point on a slab in our DFT code, with a search for lower electronic states, 2 runs (76 to 85 atoms): 31 to 70 s each on 16 vCPUs (AMD EPYC, Intel Xeon).", "rev-vdW-DF2 force constants of an adsorbate by finite differences in our DFT code, 2 runs (85 atoms): 515 to 984 s each on 16 vCPUs (AMD EPYC, Intel Xeon)."]}